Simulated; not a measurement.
{"reaction": "[In(H₂O)₆]³⁺ + NCS⁻ ⇌ [In(NCS)(H₂O)₅]²⁺ + H₂O", "what": "Binding of NCS⁻, to give In(III) with 1 × thiocyanate, at a net charge of +2", "ligand": {"name": "thiocyanate", "as_a_neutral_molecule": "HNCS", "SMILES_without_its_movable_protons,_and_with_its_donors_numbered": "[S-:1]C#[N:2]"}, "about": "An equilibrium in water at 25 °C and infinite dilution, of the sort that decides what wet etches, cleans and polishes dissolve and keep in solution. A complex here has one central atom, and is given in its lowest form found, with whatever number of bound waters that has. Ions and ligands are crossed to fill series, so many of these species would really precipitate, polymerise or react further, or form too slowly to be seen, and none of that is considered.", "series": ["Binding of NCS⁻, to give M(III) with 1 × thiocyanate, at a net charge of +2", "Binding of L, with a charge of −1, to give In(III) with 1 × L, at a net charge of +2", "Binding of NCS⁻, to give In(III) with n × thiocyanate, at a net charge of +3 − n"], "method": {"solvent": "There are two models of the water, both inside a continuum. The fuller one gives each solute 12 explicit outer waters, beyond any that are bound to its centre. The other has no outer waters. The continuum has no hydrogen bonds, and hydrates small or highly charged ions too weakly, so without outer waters a reaction that neutralises charge is often too favourable by many powers of ten.", "structures": "The learned potential OrbMol-v2, with a cheap continuum and corrections from DFT, searched the number of bound waters, the donors, the protons' places, the shape and the conformation. The lowest forms were then relaxed in B3LYP-D4 by PySCF, in C-PCM water with SMD's radii, with def2-SVP on H to F, def2-TZVP on heavier atoms (less the main groups' f functions), and diffuse functions on N, chalcogens and halogens. They were ranked by their free energy in ωB97M-V, the main method, less 8 kJ/mol for each bound water, which is our estimate of its gain from outer waters. The lowest was given outer waters, as were any close second and any likely form with one or two more bound waters, which may last only among outer ones. The lowest of those was then taken, by that method and the potential's vibrations, or by DFT's own where those were in doubt. It's used in every method. The model with no outer waters uses the form from which that cluster was begun, which needn't be its own lowest. Except under its clusters, a species is described below as it is with no outer waters.", "outer_waters": "The learned potential searched about 250 arrangements of the outer waters on that form, and B3LYP-D4 relaxed the whole of the likeliest cluster in which the solute keeps its protons and ligands. Its vibrations are from one-sided differences of DFT's forces, less the potential's estimate of their anharmonic error. A solute X has the chemical potential of X(H₂O)₁₂, less that of (H₂O)₁₂ at a twelfth of the liquid's concentration. One minimum so stands for the liquid's many arrangements. Bound waters may come off as it relaxes, which leaves more than 12 outer ones, and those further ones are subtracted at water's own chemical potential. The solute's conformation isn't searched again among the waters, so it may keep an inner hydrogen bond that they would really open. A free ligand, or an ion with only water's ligands, usually has the mean of two or three independent searches. Any CCSD(T) value with outer waters is ωB97M-V's, plus what CCSD(T) changes in the reaction without them, in which each proton is for this counted as H₃O⁺ less H₂O. There is none if a species has another form among the waters.", "free_energies": "All methods share the terms for nuclear motion: a rigid rotor with B3LYP-D4's unscaled harmonic vibrations, from differences of its forces, with Grimme's free-rotor entropy for modes under about 100 cm⁻¹. Small imaginary wavenumbers, which waters' nearly free turns often give, count as real. The terms include the spin's multiplicity and the symmetry number, which for a complex and its clusters is that of its donors on the nearest ideal polyhedron, halved if it's chiral and its ligand isn't. A linear complex has the whole molecule's, if that is larger. Other forms, conformers and orbital degeneracy aren't counted. Solutes are at 1 mol/L, and water is the pure liquid.", "energies": "Final energies are single points by PySCF, in the def2-TZVPD basis with density fitting, in SMD's continuum of water at 25 °C, with SMD18's radii for Br and I and at least 2 Å for each metal. Elements past Kr have def2's scalar-relativistic core potentials, and there is no other relativity, no spin–orbit coupling and no counterpoise correction. The second continuum is C-PCM, with 1.2 times the van der Waals radii (1.32 Å for H, and at least 2.4 Å for metals) and no surface tensions. The values in a vacuum are on the same structures. There most ions with two or more negative charges don't bind their last electrons, which only the basis holds in. CCSD(T) is a composite estimate of its basis limit in a vacuum, with ωB97M-V's solvation energy added: Hartree–Fock in quadruple zeta, MP2's correlation extrapolated from triple and quadruple zeta (both by PySCF), and Psi4's DLPNO-CCSD(T) less its local MP2 in triple zeta, with its normal cut-offs, but for a tight one on pairs and looser ones on triples. The bases are jun-cc-pV(n+d)Z for H, B to F and Al to Cl, cc-pwCVnZ for the d block, and aug-cc-pwCVnZ less its highest diffuse shell for the heavier p block, with core potentials from Cu on. The d block's outer cores and the heavier p block's d shells are correlated, and other cores are frozen. On 14 small reactions of ours, the local approximation was 0.014 eV (0.6% of their mean size) from canonical CCSD(T) on average, and at most 0.04 eV (3%), and bound every complex a little too weakly.", "water": "With outer waters, a water molecule's chemical potential is the step from (H₂O)₁₂ to (H₂O)₁₃, by the means of about 16 searches of each. Without them, it's that of one molecule in the continuum, at 55.34 mol/L.", "properties": "Charges, spins and Wiberg's bond orders are of ωB97M-V's orbitals in SMD, in intrinsic atomic orbitals that are built on the free atoms' Hartree–Fock orbitals. The frontier levels are that calculation's too, where the lowest empty one is often a diffuse state, and the dipole is about the centre of mass.", "tests": "Of 464 species that were searched again with twice the starts, 13 came out over 14 kJ/mol lower with outer waters, which is 2.5 powers of ten in a constant, and 13 as much higher. The largest fall was 25 kJ/mol. Of 925 searches of outer waters on ions that had several, 1 ended over 25 kJ/mol above their middle one, or the lower of two. Such a stray is left out, but wouldn't be noticed in a complex with a ligand, which nearly always has only one. In 189 reactions with no outer waters, ωB97M-V/def2-QZVPPD was 2.9 kJ/mol from the main method on average (4.2% of their free energies' mean size). In 189 reactions with no outer waters, ωB97M-V by Psi4 was 0.9 kJ/mol from the main method on average (1.3% of their free energies' mean size).", "runs": "The runs below include those on rival forms, whose warnings needn't apply to the forms that are used."}, "results": [{"model": "with 12 outer waters", "equation": "[In(H₂O)₆]³⁺ + NCS⁻ ⇌ [In(NCS)(H₂O)₅]²⁺ + H₂O", "known_error": "Against 553 binding constants that were measured, or follow from measured constants, ωB97M-V's values with 12 outer waters were 2.5 powers of ten off on average (50% of their mean size), with a mean error of +1.8. The other methods' average misses were: PBE0-D3(BJ) 3.3, r²SCAN-D4 2.9, CCSD(T) 2.5 (on 131). Between like-charged cases that differ only in the ion or the ligand, the 2741 changes were off by 67% of their measured mean size, and 92% of the 1754 of a power of ten or more had the right sign. Within one oxidation state, the 2708 changes were off by 67% of their measured mean size, and 92% of the 1736 of a power of ten or more had the right sign. The check of ωB97M-V, whose marks were 2 powers of ten, 50% and 85%, was missed. For the 270 with a ligand that we class, like this one, as binding by one donor, the mean error was +0.3, with a standard deviation of 1.9. For the 51 with this case's charges, the mean error was +0.3, with a standard deviation of 2.1. For the 17 with this ion, the mean error was +0.4, with a standard deviation of 2.4. For the 5 with this ligand, the mean error was +1.3, with a standard deviation of 2.1.", "scatter": "Independent searches of one solute's outer waters scatter by about 6 kJ/mol, which here is a standard deviation of about 1.4 in the value.", "log₁₀ K of binding": {"ωB97M-V": 3.4, "PBE0-D3(BJ)": 3.7, "r²SCAN-D4": 2.8, "CCSD(T)": 3.5}, "agreement": "The 4 methods agree in sign, and span 0.9, or 26% of ωB97M-V's value. They share the structures and the model of the water, whose errors aren't in that spread."}, {"model": "with no outer waters", "equation": "[In(H₂O)₆]³⁺ + NCS⁻ ⇌ [In(NCS)(H₂O)₅]²⁺ + H₂O", "known_error": "Against 553 binding constants that were measured, or follow from measured constants, ωB97M-V's values with no outer waters were 9.3 powers of ten off on average (185% of their mean size), with a mean error of +9.3. The other methods' average misses were: PBE0-D3(BJ) 10.0, r²SCAN-D4 10.1, LC-ωPBE-D3(BJ) 10.4, CCSD(T) 9.1 (on 188). Between like-charged cases that differ only in the ion or the ligand, the 2741 changes were off by 121% of their measured mean size, and 93% of the 1754 of a power of ten or more had the right sign. Within one oxidation state, the 2708 changes were off by 120% of their measured mean size, and 93% of the 1736 of a power of ten or more had the right sign. The check of ωB97M-V, whose marks were 2 powers of ten, 50% and 85%, was missed. For the 270 with a ligand that we class, like this one, as binding by one donor, the mean error was +6.9, with a standard deviation of 5.1. For the 51 with this case's charges, the mean error was +10.5, with a standard deviation of 5.4. For the 17 with this ion, the mean error was +11.2, with a standard deviation of 5.1. For the 5 with this ligand, the mean error was +5.2, with a standard deviation of 1.6.", "log₁₀ K of binding": {"ωB97M-V": 8.9, "PBE0-D3(BJ)": 10.1, "r²SCAN-D4": 10.0, "LC-ωPBE-D3(BJ)": 9.8, "CCSD(T)": 9.0}, "agreement": "The 5 methods agree in sign, and span 1.2, or 13% of ωB97M-V's value. They share the structures and the model of the water, whose errors aren't in that spread.", "in_another_continuum": {"ωB97M-V in C-PCM": 12.1}}], "free_energy's_parts_kJ_per_mol": {"ωB97M-V energy in a vacuum": -1171.6, "ωB97M-V SMD solvation": 1115.2, "B3LYP-D4 nuclear motion, with spin and symmetry": 5.5, "total with no outer waters": -50.9, "ωB97M-V change to the model with outer waters": 31.3, "total with 12 outer waters": -19.6}, "species": [{"species": "[In(H₂O)₆]³⁺", "spin": "singlet", "coordination_number": 6, "shape": "octahedral", "bonds_to_the_centre": [{"donor": "H₂O", "B3LYP-D4_lengths_Å": [2.191, 2.192, 2.193, 2.193, 2.197, 2.199], "ωB97M-V_bond_orders": [0.33, 0.33, 0.33, 0.33, 0.33, 0.33]}], "ωB97M-V_charges_e": {"In": 1.79, "H₂O, on average": 0.2}, "most_positive_proton": {"on": "O", "ωB97M-V_charge_e": 0.451, "B3LYP-D4_bond_length_Å": 0.974}, "ωB97M-V_levels_eV": {"highest filled": -13.05, "lowest empty": -0.287}, "ωB97M-V_dipole_D": 6.04, "ωB97M-V_SMD_solvation_energy_kJ_per_mol": -1974.4, "CCSD_T1_diagnostic": 0.0109, "B3LYP-D4_zero_point_energy_kJ_per_mol": 389.9, "symmetry_number": 24, "searched": {"relaxations by the learned potential": 264, "constitutions ranked by DFT": 9, "forms that DFT began to relax": 6}, "other_forms": [{"form": "[In(H₂O)₇]³⁺", "spin": "singlet", "shape": "capped trigonal prismatic", "donors": {"H₂O": 7}, "free_energy_above_it_with_no_outer_waters_kJ_per_mol": {"ωB97M-V": 15.3, "PBE0-D3(BJ)": 21.7, "r²SCAN-D4": 11.4, "LC-ωPBE-D3(BJ)": 23.9}}, {"form": "[In(H₂O)₈]³⁺", "spin": "singlet", "shape": "square antiprismatic", "donors": {"H₂O": 8}, "free_energy_above_it_with_no_outer_waters_kJ_per_mol": {"ωB97M-V": 23.5, "PBE0-D3(BJ)": 35.5, "r²SCAN-D4": 18.6, "LC-ωPBE-D3(BJ)": 40.1}}], "forms_compared_with_outer_waters": {"about": "Each is from its own search, and as DFT left it. Their free energies are by ωB97M-V and the learned potential's vibrations, and are unsure by about 10 kJ/mol. ", "forms": [{"form": "[In(H₂O)₆]³⁺", "spin": "singlet", "shape": "octahedral", "donors": {"H₂O": 6}, "free_energy_kJ_per_mol": 0}, {"form": "[In(H₂O)₈]³⁺", "spin": "singlet", "shape": "dodecahedral", "donors": {"H₂O": 8}}]}, "its_clusters_with_outer_waters": [{"hydrogen_bonds_given_to_the_outer_waters": 12, "hydrogen_bonds_taken_from_them": 3, "ωB97M-V_charge_on_them_e": 0.91, "B3LYP-D4_bonds_to_the_centre_Å": {"H₂O": [2.196, 2.199, 2.2, 2.203, 2.204, 2.215]}, "ωB97M-V_chemical_potential_less_that_with_no_outer_waters_kJ_per_mol": -68.6}, {"hydrogen_bonds_given_to_the_outer_waters": 12, "hydrogen_bonds_taken_from_them": 2, "ωB97M-V_charge_on_them_e": 0.98, "B3LYP-D4_bonds_to_the_centre_Å": {"H₂O": [2.168, 2.185, 2.198, 2.198, 2.219, 2.233]}, "ωB97M-V_chemical_potential_less_that_with_no_outer_waters_kJ_per_mol": -74.7}]}, {"species": "NCS⁻", "spin": "singlet", "ωB97M-V_most_negative_donor's_charge_e": -0.61, "ωB97M-V_levels_eV": {"highest filled": -8.146, "lowest empty": 1.09}, "ωB97M-V_dipole_D": 2.58, "ωB97M-V_SMD_solvation_energy_kJ_per_mol": -224.2, "CCSD_T1_diagnostic": 0.0158, "B3LYP-D4_zero_point_energy_kJ_per_mol": 22.8, "symmetry_number": 1, "searched": {"relaxations by the learned potential": 88, "constitutions ranked by DFT": 1, "forms that DFT began to relax": 1}, "its_clusters_with_outer_waters": [{"hydrogen_bonds_given_to_the_outer_waters": 0, "hydrogen_bonds_taken_from_them": 6, "ωB97M-V_charge_on_them_e": -0.23, "ωB97M-V_chemical_potential_less_that_with_no_outer_waters_kJ_per_mol": -6.0}, {"hydrogen_bonds_given_to_the_outer_waters": 0, "hydrogen_bonds_taken_from_them": 4, "ωB97M-V_charge_on_them_e": -0.2, "ωB97M-V_chemical_potential_less_that_with_no_outer_waters_kJ_per_mol": -6.0}, {"hydrogen_bonds_given_to_the_outer_waters": 0, "hydrogen_bonds_taken_from_them": 4, "ωB97M-V_charge_on_them_e": -0.2, "ωB97M-V_chemical_potential_less_that_with_no_outer_waters_kJ_per_mol": -1.1}]}, {"species": "[In(NCS)(H₂O)₅]²⁺", "spin": "singlet", "coordination_number": 6, "shape": "octahedral", "opposite_each_other": ["H₂O and H₂O", "H₂O and H₂O", "H₂O and N of NCS"], "bonds_to_the_centre": [{"donor": "N of NCS", "B3LYP-D4_lengths_Å": [2.094], "ωB97M-V_bond_orders": [0.51]}, {"donor": "H₂O", "B3LYP-D4_lengths_Å": [2.218, 2.219, 2.223, 2.223, 2.225], "ωB97M-V_bond_orders": [0.31, 0.31, 0.31, 0.31, 0.3]}], "ωB97M-V_charges_e": {"In": 1.7, "NCS": -0.65, "H₂O, on average": 0.19}, "most_positive_proton": {"on": "O", "ωB97M-V_charge_e": 0.447, "B3LYP-D4_bond_length_Å": 0.974}, "ωB97M-V_levels_eV": {"highest filled": -9.155, "lowest empty": -0.059}, "ωB97M-V_dipole_D": 23.83, "ωB97M-V_SMD_solvation_energy_kJ_per_mol": -1052.6, "CCSD_T1_diagnostic": 0.0138, "B3LYP-D4_zero_point_energy_kJ_per_mol": 352.0, "symmetry_number": 4, "searched": {"relaxations by the learned potential": 176, "constitutions ranked by DFT": 16, "forms that DFT began to relax": 9}, "other_forms": [{"form": "[In(NCS)(H₂O)₆]²⁺", "spin": "singlet", "shape": "pentagonal bipyramidal", "donors": {"N of NCS": 1, "H₂O": 6}, "free_energy_above_it_with_no_outer_waters_kJ_per_mol": {"ωB97M-V": 19.1, "PBE0-D3(BJ)": 24.8, "r²SCAN-D4": 17.1, "LC-ωPBE-D3(BJ)": 27.0}}], "B3LYP-D4_harmonic_wavenumbers_cm⁻¹": "16 20 49 73 86 90 100 106 117 124 130 130 136 152 163 173 245 305 327 361 362 382 467 474 476 479 480 484 490 649 654 659 676 692 902 1575 1581 1582 1583 1599 2132 3717 3720 3720 3722 3724 3791 3793 3793 3794 3796", "B3LYP-D4_atoms_Å": "In 0.000 0.000 0.000; S 3.121 3.550 -1.238; C 2.087 2.393 -0.818; N 1.323 1.542 -0.508; O -1.486 0.498 -1.579; O 1.202 -0.702 1.726; O -1.392 -1.627 0.600; O 0.872 -1.451 -1.441; O -1.259 1.247 1.335; H -2.405 0.584 -1.267; H -1.512 -0.126 -2.326; H 1.026 -1.614 2.018; H 2.166 -0.638 1.607; H -2.066 -1.841 -0.069; H -0.968 -2.471 0.834; H 0.725 -2.389 -1.223; H 1.829 -1.356 -1.592; H -1.597 0.787 2.124; H -0.829 2.059 1.658", "forms_compared_with_outer_waters": {"about": "Each is from its own search, and as DFT left it. Their free energies are by ωB97M-V and the learned potential's vibrations, and are unsure by about 10 kJ/mol. ", "forms": [{"form": "[In(NCS)(H₂O)₅]²⁺", "spin": "singlet", "shape": "octahedral", "donors": {"N of NCS": 1, "H₂O": 5}, "free_energy_kJ_per_mol": 0}, {"form": "[In(NCS)(H₂O)₆]²⁺", "spin": "singlet", "shape": "pentagonal bipyramidal", "donors": {"N of NCS": 1, "H₂O": 6}, "free_energy_kJ_per_mol": 13}]}, "its_clusters_with_outer_waters": [{"hydrogen_bonds_given_to_the_outer_waters": 10, "hydrogen_bonds_taken_from_them": 2, "ωB97M-V_charge_on_them_e": 0.76, "B3LYP-D4_bonds_to_the_centre_Å": {"N of NCS": [2.14], "H₂O": [2.201, 2.203, 2.209, 2.216, 2.246]}, "ωB97M-V_chemical_potential_less_that_with_no_outer_waters_kJ_per_mol": -53.7}], "the_first_cluster's_B3LYP-D4_atoms_Å": "In 0.000 0.000 0.000; S 1.963 4.521 -0.187; C 1.307 3.041 -0.200; N 0.833 1.960 -0.213; O -1.547 0.269 -1.544; O 1.286 -0.422 1.754; O -0.768 -2.097 0.242; O 1.367 -0.797 -1.530; O -1.570 0.716 1.379; H -2.441 0.101 -1.146; H -1.491 -0.284 -2.373; H 1.371 -1.406 1.890; H 2.222 -0.053 1.704; H -0.663 -2.556 -0.631; H -0.172 -2.595 0.859; H 1.037 -1.672 -1.855; H 2.307 -0.931 -1.211; H -2.463 0.391 1.106; H -1.396 0.468 2.327; O 3.278 -3.728 0.258; H 3.036 -4.253 -0.521; H 3.531 -2.842 -0.096; O -1.523 -1.247 -3.759; H -2.460 -1.427 -4.035; H -1.081 -0.868 -4.535; O 3.818 -1.164 -0.596; H 4.564 -0.975 -1.184; H 3.912 -0.557 0.188; O -5.809 1.637 -0.351; H -6.431 1.662 0.394; H -6.363 1.438 -1.123; O 1.197 -3.087 1.821; H 1.959 -3.419 1.270; H 1.170 -3.627 2.625; O -4.099 -1.732 -4.461; H -4.451 -2.538 -4.051; H -4.692 -1.026 -4.159; O -0.107 -2.959 -2.239; H 0.090 -3.840 -2.591; H -0.657 -2.488 -2.914; O -0.578 0.163 3.795; H 0.235 -0.065 3.295; H -0.837 -0.657 4.243; O -3.743 -0.095 -0.016; H -4.531 0.497 -0.128; H -4.092 -0.995 0.079; O 3.780 0.381 1.594; H 4.022 1.340 1.532; H 4.286 0.008 2.357; O 5.156 -0.728 3.689; H 5.216 -1.692 3.594; H 4.706 -0.596 4.539; O 4.475 3.020 1.456; H 3.810 3.539 0.962; H 5.299 3.142 0.958"}], "run_times": ["a search by a learned potential (OrbMol-v2, with a cheap continuum), with single points by B3LYP-D4 in C-PCM water in PySCF, 3 runs (3 to 25 atoms): 18 to 179 s each on 8 vCPUs (AMD EPYC).", "relaxation of the likeliest forms by B3LYP-D4 in C-PCM water, in PySCF, 3 runs (19 to 25 atoms): 99 to 1,184 s each on 8 vCPUs (AMD EPYC, Intel Xeon).", "a search by a learned potential (OrbMol-v2, with a cheap continuum), with single points and forces by B3LYP-D4 in C-PCM water in PySCF, 2 runs (22 to 25 atoms): 411 to 484 s each on 8 vCPUs (AMD EPYC).", "relaxation of the likeliest forms by B3LYP-D4 in C-PCM water, in PySCF, 2 runs (3 atoms): 17 to 25 s each on 4 vCPUs (AMD EPYC).", "vibrations by B3LYP-D4 in C-PCM water, in PySCF, 2 runs (3 atoms): 5 to 11 s each on 4 vCPUs (AMD EPYC).", "def2-TZVPD single points in PySCF, in four functionals in SMD water, and in ωB97M-V also in C-PCM and a vacuum, 10 runs (3 to 25 atoms): 11 to 761 s each on 4 vCPUs (AMD EPYC, Intel Xeon).", "vibrations by B3LYP-D4 in C-PCM water, in PySCF, 5 runs (19 to 25 atoms): 238 to 566 s each on 16 vCPUs (AMD EPYC, Intel Xeon).", "a search of outer waters by a learned potential (OrbMol-v2, with a cheap continuum), 9 runs (39 to 61 atoms): 402 to 1,057 s each on 32 vCPUs (AMD EPYC, Intel Xeon).", "relaxation with outer waters by B3LYP-D4 in C-PCM water, in PySCF, 9 runs (39 to 61 atoms): 302 to 1,276 s each on 16 vCPUs (AMD EPYC, Intel Xeon).", "def2-TZVPD single points in PySCF, in three functionals in SMD water, 2 runs (55 atoms): 1,072 to 1,727 s each on 16 vCPUs (AMD EPYC).", "def2-TZVPD single points in PySCF, in three functionals in SMD water, 4 runs (55 to 61 atoms): 812 to 1,000 s each on 32 vCPUs (AMD EPYC, Intel Xeon).", "vibrations with outer waters by B3LYP-D4 in C-PCM water, in PySCF, 9 runs (39 to 55 atoms): 837 to 2,659 s each on 32 vCPUs (AMD EPYC, Intel Xeon).", "def2-TZVPD single points in PySCF, in three functionals in SMD water, 3 runs (39 atoms): 801 to 912 s each on 8 vCPUs (AMD EPYC)."]}